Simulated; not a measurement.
{"formula": "In2ThSnTe4", "space_group": "P2/m", "property": "orbital make-up of the electronic states", "method": {"name": "r²SCAN+rVV10, with Löwdin's projections of the states", "program": "our DFT code", "known_error": "In our tests on 61 crystals, our DFT code and VASP agreed within 0.05 eV on a centre and 1 point on a share nine times in ten, but another choice of orbitals often changes a share by 10 to 60% of itself, and typically moves a centre by 0.1 eV, or by 0.3 for an early metal's d and 0.7 for a metal's p."}, "notes": ["Our DFT code projects the states on free atoms' orbitals, made orthogonal by Löwdin's method, and our own script averages over energy, so counts and shares are approximate.", "A shell's centre is the mean energy of the middle 80% of its filled states, over all its element's atoms, and its marks are the means around their 10% and 90% points. Its count includes its share of the bonds, so a formally empty shell has one too.", "The shares of the highest filled and the lowest empty state are means over any states that are degenerate with them. Those within 0.3 eV can differ, since a flatter band nearby can outweigh that state.", "In reality the 5f states of Th are much changed by spin–orbit coupling and by correlation, which are left out, so their figures are only a rough guide.", "The rest of the states lies in shells that aren't named, such as most elements' outer s, or in no orbital, as between the atoms. Most metals' empty p shells aren't projected on, so their neighbours' counts and shares take in part of that weight.", "The d shell of Th is wide enough to take in part of the neighbours' states, so its weight in the filled states can be too high.", "The f shell of Th is empty in the free atom, so its count is mixed in from other states, and its weight in the filled states depends much on the projection.", "r²SCAN puts the empty f levels of Th too low, so their share of the lowest empty states can be too high.", "These states are calculated without spin–orbit coupling, which would split In 5p, Sn 5p, Te 5p, Th 5f and Th 6d."], "caution": "The crystal's structure or ground state is in some doubt; see the notes after the results.", "structure": {"cell": {"a": 7.862, "b": 4.513, "c": 8.245, "beta": 107.96}, "sites": [["In", "1a", 0, 0, 0], ["In", "1e", 0.5, 0.5, 0], ["Th", "1f", 0, 0.5, 0.5], ["Sn", "1g", 0.5, 0, 0.5], ["Te", "2m", 0.2379, 0, 0.7283], ["Te", "2n", 0.2496, 0.5, 0.2717]], "relaxed_in": "r²SCAN+rVV10", "starting_structure": "a calculated one from the Alexandria database"}, "values": {"filled_shells": {"In 5s": {"electrons_per_atom": 1.9, "centre_eV": -3.89, "lower_mark_eV": -5.9, "upper_mark_eV": -0.9}, "In 5p": {"electrons_per_atom": 1.1, "centre_eV": null, "lower_mark_eV": null, "upper_mark_eV": -1.8}, "Th 6d": {"electrons_per_atom": 2.5, "centre_eV": null, "lower_mark_eV": null, "upper_mark_eV": -1.1}, "Th 5f": {"electrons_per_atom": 0.6, "centre_eV": -2.15, "lower_mark_eV": -5.1, "upper_mark_eV": -0.9}, "Sn 5s": {"electrons_per_atom": 1.9, "centre_eV": -6.33, "lower_mark_eV": -9.1, "upper_mark_eV": -1.2}, "Sn 5p": {"electrons_per_atom": 1.9, "centre_eV": null, "lower_mark_eV": null, "upper_mark_eV": -1.8}, "Te 5s": {"electrons_per_atom": 1.7, "centre_eV": -11.48, "lower_mark_eV": -12.0, "upper_mark_eV": -9.1}, "Te 5p": {"electrons_per_atom": 4.3, "centre_eV": -3.02, "lower_mark_eV": -5.2, "upper_mark_eV": -1.4}}, "shares_within_0.3_eV_of_the_valence_band_top_percent": {"Te 5p": 42, "In 5s": 28, "Th 6d": 7, "Th 5f": 7, "Sn 5p": 5, "Sn 5s": 4, "Te 5s": 3, "In 5p": 2, "the rest": 2}, "shares_within_0.3_eV_of_the_conduction_band_bottom_percent": {"Th 6d": 57, "Th 5f": 16, "Te 5p": 8, "In 5p": 6, "Sn 5p": 3, "Te 5s": 2, "In 5s": 1, "the rest": 8}, "shares_of_the_highest_filled_state_percent": {"Te 5p": 53, "In 5s": 28, "Sn 5s": 9, "Th 5f": 5, "In 5p": 2, "the rest": 4}, "shares_of_the_lowest_empty_state_percent": {"Th 6d": 71, "Te 5p": 9, "Te 5s": 3, "Sn 5p": 2, "In 5p": 1, "In 5s": 1, "Th 5f": 1, "the rest": 12}}, "ground_state": {"method": "r²SCAN+rVV10", "program": "our DFT code", "energy_above_hull_meV_per_atom": 94, "magnetic_order": "none"}, "notes_on_the_results": {"notes": ["Part of In 5p lies far down, among the s bands, which pull its lower mark down to −11.6 eV, and can pull its centre too, which comes out at −4.52 eV, so neither is given as a value.", "Part of Th 6d lies far down, among the s bands, which pull its lower mark down to −10.2 eV, and can pull its centre too, which comes out at −3.60 eV, so neither is given as a value.", "Part of Sn 5p lies far down, among the s bands, which pull its lower mark down to −10.2 eV, and can pull its centre too, which comes out at −3.99 eV, so neither is given as a value.", "Energies are from the valence-band top, and states are counted down to −12 eV, or −17 for In 5s, In 5p, Th 6d, Sn 5s, Sn 5p, Te 5s and Te 5p. A shell may have gaps between its marks, so its centre is a mean and needn't be a level. Weight in a distant band can pull a mark far out, and the centre too.", "The remaining notes are on the crystal's structure and ground state.", "In r²SCAN+rVV10, a gap as narrow as this crystal's is often half the real one, or less."]}, "run_times": {"this_property": ["Our DFT code, r²SCAN+rVV10 single point with density of states (8 atoms, 112 k-points, 672-point k-mesh for the density of states): 46 s on 16 vCPUs (Intel Xeon)."]}}